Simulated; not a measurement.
{"formula": "Ba2TiO4", "space_group": "P2_1/c", "property": "effective masses", "method": {"name": "r²SCAN without spin–orbit coupling or phonons, as the bare bands' conductivity masses, averaged over each edge's carriers at 300 K", "program": "The DFT code and BoltzTraP2 26.3.1"}, "notes": ["A carrier's mass is the harmonic mean over directions.", "The distance to the next band is the least at one k-point, among the states within 0.1 eV of the edge.", "Coordinates of k are in the reciprocal axes of the conventional cell.", "The remaining notes are on the crystal's structure and ground state.", "In a wide-gap oxide of Ti, V, Nb, Ta, Mo or W, the gap in r²SCAN is typically 0 to 15% below the measured edge of absorption, by our tests."], "caution": "Some of these results are doubtful; see the notes after them.", "values": {"electron_mass_mₑ": 1.2, "electron_masses_by_direction_mₑ": {"at 14° from the normal to the ab plane": 0.77, "at 14° from a": 1.4, "along b": 2.2}, "electron_density_of_states_mass_mₑ": 1.2, "effective_density_of_conduction_states_at_300_K_per_cm3": 3.3e+19, "conduction_bottom_at": "Γ", "distance_to_the_next_conduction_band_eV": 0.02, "hole_mass_mₑ": 3.5, "hole_masses_by_direction_mₑ": {"along b": 2.4, "at 23° from the normal to the bc plane": 2.7, "at 23° from c": 12}, "hole_density_of_states_mass_mₑ": 3.5, "effective_density_of_valence_states_at_300_K_per_cm3": 1.7e+20, "valence_top_at": "zone-boundary point k = (0.5, 0, 0)", "distance_to_the_next_valence_band_eV": 0.03}, "structure": {"cell": {"a": 6.147, "b": 7.682, "c": 11.873, "beta": 117.45}, "sites": [["Ba", "4e", 0.0252, -0.0011, 0.3007], ["Ba", "4e", 0.3069, 0.1595, 0.0744], ["Ti", "4e", 0.3434, 0.72, 0.0828], ["O", "4e", 0.1425, 0.6754, 0.6375], ["O", "4e", 0.2591, 0.6813, 0.428], ["O", "4e", 0.2791, 0.0091, 0.5656], ["O", "4e", 0.3336, 0.2397, 0.8116]], "relaxed_in": "r²SCAN", "starting_structure": "a measured one from the Crystallography Open Database"}, "ground_state": {"method": "r²SCAN", "program": "dft", "energy_above_hull_meV_per_atom": 0, "magnetic_order": "none"}, "notes_on_the_results": {"on_the_method": {"known_error": "We have no test on bands as narrow as its holes', whose masses depend strongly on the functional, and whose real carriers often hop as small polarons, while in our tests the electrons' masses of 12 semiconductors were 8% off HSE06's."}}, "run_times": {"this_property": ["r²SCAN single point with band energies, 5 runs (28 atoms, 24 k-points): from 18 s (bands at 40 k-points) to 90 s (bands at 261 k-points) on 16 vCPUs (AMD EPYC), summing to 4.7 min.", "BoltzTraP2, band interpolation and Boltzmann transport (28 atoms, 15 bands, 534 irreducible k-points): 5 s on 4 vCPUs (AMD EPYC).", "Together these used 76 vCPU-minutes."]}}